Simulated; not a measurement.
{"formula": "La2Pd4ZnSn3", "space_group": "P-4m2", "property": "relaxed structure and formation energy", "method": {"name": "r²SCAN", "program": "dft", "known_error": "On alloys and other crystals with few anions or none in our tests, it missed measured formation enthalpies by 0.05 eV per atom and volumes by 1.5% on average. Its competing phases and elements may have used any of our builds. Put on one zero, their energies agreed within 0.13 meV per atom in nine of ten, but about one magnetic run in fifty ended in another state."}, "notes": ["A learned potential took the relaxation's first steps, and DFT finished it. No distortion of lower symmetry was looked for, except any that an order of spins or orbitals brings, so the crystal may be unstable against one.", "The values with spin–orbit coupling rest on a further run, with no atom moved. All the others leave it out.", "The hull is built from a list of measured and predicted phases of these elements, in the same method. Most of those were relaxed by a learned potential and then loosely by DFT, which in a few left the potential's cell as it was.", "In our tests the cohesive energies of 22 transition metals missed by 0.4 eV per atom on average, and a compound carries its elements' errors in proportion.", "The states at the Fermi level are averaged over about 0.1 eV.", "A label such as Pd1 counts that element's sites, in the structure's order.", "Our list of phases has no other structure of this formula, so none was compared.", "r²SCAN puts grey tin, the reference for Sn, about 0.1 eV per atom too far below white tin, the metal (against the real difference in Mehl et al., arXiv:2010.07168). So a metal's formation energy can be about 0.1 eV too high for each Sn atom, as our fit to measured intermetallics also finds, with a wide scatter. That changes its energy above the hull only where elemental Sn is a competing phase."], "values": {"formation_energy_eV_per_atom": -0.824, "energy_above_hull_meV_per_atom": 21, "cohesive_energy_eV_per_atom": 4.38, "band_gap_eV": 0.0, "states_at_fermi_level_per_eV_per_atom": 0.57, "unenhanced_sommerfeld_coefficient_mJ_per_K2_per_mol_of_atoms": 1.35, "density_g_per_cm3": 8.48, "volume_Å3_per_atom": 22.03, "magnetic_order": "none", "formation_energy_with_spin_orbit_eV_per_atom": -0.822, "band_gap_with_spin_orbit_eV": 0.0, "states_at_fermi_level_with_spin_orbit_per_eV_per_atom": 0.58, "dimensions_of_bonding": 3, "is_polar": false, "nearest_neighbours_Å": {"Pd–Sn": 2.61, "Pd–Zn": 2.61, "La–Pd": 3.45}, "neighbours": {"La": "8 Pd (4 at 3.45 and 4 at 3.54 Å), 6 Sn (4 at 3.48 and 2 at 3.49 Å) and 2 Zn at 3.49 Å [1 more Sn at 3.91 Å]", "Pd1 and Pd2": "4 Sn at 2.67 Å, 4 Pd at 3.26 Å and 4 La at 3.45 Å", "Pd3": "3 Sn at 2.61 Å, 2 Zn at 2.61 Å and 4 La at 3.54 Å", "Zn": "4 Pd at 2.61 Å, 4 Sn at 3.26 Å and 4 La at 3.49 Å", "Sn1": "4 Pd at 2.61 Å, 4 Zn at 3.26 Å and 4 La at 3.49 Å", "Sn2": "5 Pd (1 at 2.61 and 4 at 2.67 Å) and 4 La at 3.48 Å [1 more La at 3.91 Å]"}, "lowest_mixture_of_other_formulas": [{"formula": "LaPd2Sn2", "space_group": "P4/nmm", "share_of_atoms": 0.5, "formation_energy_eV_per_atom": -0.861, "structure_is_by_analogy": true}, {"formula": "LaPdSn", "space_group": "P-62m", "share_of_atoms": 0.3, "formation_energy_eV_per_atom": -0.985, "structure_is_from": "the Materials Project"}, {"formula": "PdZn", "space_group": "P4/mmm", "share_of_atoms": 0.2, "formation_energy_eV_per_atom": -0.596, "structure_is_from": "the Materials Project"}], "energy_above_that_mixture_meV_per_atom": 21}, "structure": {"cell": {"a": 4.612, "c": 10.358}, "sites": [["La", "2g", 0, 0.5, 0.2475], ["Pd", "1a", 0, 0, 0], ["Pd", "1b", 0.5, 0.5, 0], ["Pd", "2g", 0, 0.5, 0.6184], ["Zn", "1c", 0.5, 0.5, 0.5], ["Sn", "1d", 0, 0, 0.5], ["Sn", "2g", 0, 0.5, 0.8701]], "relaxed_in": "r²SCAN", "before_relaxation": {"source": "a calculated one from the Alexandria database", "space_group": "P-4m2", "cell": {"a": 4.587, "c": 10.633}, "sites": [["La", "2g", 0, 0.5, 0.2511], ["Pd", "1a", 0, 0, 0], ["Pd", "1b", 0.5, 0.5, 0], ["Pd", "2g", 0, 0.5, 0.6234], ["Zn", "1c", 0.5, 0.5, 0.5], ["Sn", "1d", 0, 0, 0.5], ["Sn", "2g", 0, 0.5, 0.8696]]}}, "notes_on_the_results": {"notes": ["The formation energy is relative to double hcp La, fcc Pd (ferromagnetic in r²SCAN, unlike the real metal; the moments lower that metal by about 10 meV per Pd atom), hcp Zn and grey Sn.", "No lower state came from starting with parallel or opposed spins."]}, "run_times": {"relaxation_and_ground_state": ["The learned potential PET-MAD, first guess at the structure, which DFT may not use (10 atoms): 11 s on 4 vCPUs (Intel Xeon).", "r²SCAN single point, 9 runs: from 15 s (10 atoms, 144 k-points, light settings) to 60 s (20 atoms, 72 k-points, spin-polarised, light settings) on 4 vCPUs (AMD EPYC), summing to 4.7 min.", "r²SCAN single point, 2 runs (20 atoms, 72 k-points, spin-polarised, light settings): 22 to 23 s each on 16 vCPUs (AMD EPYC).", "r²SCAN relaxation (10 atoms, 192 k-points, 6 steps): 10 s on 16 vCPUs (AMD EPYC).", "r²SCAN single point with band energies (10 atoms, 196 k-points, bands at 121 k-points): 15 s on 16 vCPUs (AMD EPYC).", "r²SCAN single point with density of states (10 atoms, 147 k-points, 1,176-point k-mesh for the density of states): 15 s on 16 vCPUs (AMD EPYC).", "r²SCAN+SOC single point with density of states (10 atoms, 147 k-points, 1,176-point k-mesh for the density of states): 44 s on 16 vCPUs (AMD EPYC).", "Together these used 54 vCPU-minutes."]}}